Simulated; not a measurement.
{"series": "Responses to fields and strains: GaN with 8 Zn on cation sites and 8 X on cation sites, in a cell of 48 formula units, as a film at 0% strain", "what_changes": "the element X", "about": "These values are gathered from the members' own records, and the series may have further members that aren't given here. A pair of members is compared in the methods that have both. The methods disagree on it if two put it in opposite orders, each by more than any stated margin, and it's otherwise too close to tell if one is within that margin. Signs are counted likewise. A percentage is null where the mean size is within the margin. Agreement between methods doesn't show that they're right.", "quantities": [{"quantity": "the wurtzite phase's static permittivity along c", "methods_and_checks": ["DFT, for one domain at 0 K, from structures that the learned potential PET-MAD proposed. Each functional has its own relaxations. Against measurements, the static permittivity of stress-free cells in r²SCAN+rVV10 had errors of +0 to +1% (2 values) in GaN."], "members": [{"member": "Ti", "r²SCAN+rVV10": 13.14, "r²SCAN": 13.27, "PBEsol": 14.15, "LDA": 13.66}, {"member": "Zr", "r²SCAN+rVV10": 14.94, "r²SCAN": 14.95, "PBEsol": 16.06, "LDA": 15.78}, {"member": "Hf", "r²SCAN+rVV10": 13.39, "r²SCAN": 13.39, "PBEsol": 14.25, "LDA": 13.89}, {"member": "Si", "r²SCAN+rVV10": 10.88, "r²SCAN": 10.99, "PBEsol": 11.59, "LDA": 11.1}], "agreement": {"margin": 0.05, "all methods": {"on_each_member's_sign": {"agree": 4, "disagree": 0}, "on_each_pair's_order": {"agree": 6, "disagree": 0}}, "r²SCAN against r²SCAN+rVV10": {"on_each_member's_sign": {"agree": 4, "disagree": 0}, "on_each_pair's_order": {"agree": 6, "disagree": 0}, "mean_difference": 0.0625, "mean_absolute_difference_as_percent_of_the_mean_size": 0.5, "mean_absolute_difference_in_changes_between_members_as_percent_of_their_mean_size": 3.9}, "PBEsol against r²SCAN+rVV10": {"on_each_member's_sign": {"agree": 4, "disagree": 0}, "on_each_pair's_order": {"agree": 6, "disagree": 0}, "mean_difference": 0.925, "mean_absolute_difference_as_percent_of_the_mean_size": 7.1, "mean_absolute_difference_in_changes_between_members_as_percent_of_their_mean_size": 11.1}, "LDA against r²SCAN+rVV10": {"on_each_member's_sign": {"agree": 4, "disagree": 0}, "on_each_pair's_order": {"agree": 6, "disagree": 0}, "mean_difference": 0.52, "mean_absolute_difference_as_percent_of_the_mean_size": 4.0, "mean_absolute_difference_in_changes_between_members_as_percent_of_their_mean_size": 15.1}}}, {"quantity": "the wurtzite phase's e33, in C/m²", "methods_and_checks": ["DFT, for one domain at 0 K, from structures that the learned potential PET-MAD proposed. Each functional has its own relaxations. This quantity wasn't checked against measurements in GaN."], "members": [{"member": "Ti", "r²SCAN+rVV10": 0.97, "r²SCAN": 0.89, "PBEsol": 0.96, "LDA": 1.05}, {"member": "Zr", "r²SCAN+rVV10": 1.78, "r²SCAN": 1.66, "PBEsol": 1.82, "LDA": 1.96}, {"member": "Hf", "r²SCAN+rVV10": 1.61, "r²SCAN": 1.47, "PBEsol": 1.57, "LDA": 1.73}, {"member": "Si", "r²SCAN+rVV10": 0.74, "r²SCAN": 0.67, "PBEsol": 0.72, "LDA": 0.79}], "agreement": {"margin": 0.015, "all methods": {"on_each_member's_sign": {"agree": 4, "disagree": 0}, "on_each_pair's_order": {"agree": 6, "disagree": 0}}, "r²SCAN against r²SCAN+rVV10": {"on_each_member's_sign": {"agree": 4, "disagree": 0}, "on_each_pair's_order": {"agree": 6, "disagree": 0}, "mean_difference": -0.103, "mean_absolute_difference_as_percent_of_the_mean_size": 8.0, "mean_absolute_difference_in_changes_between_members_as_percent_of_their_mean_size": 6.6}, "PBEsol against r²SCAN+rVV10": {"on_each_member's_sign": {"agree": 4, "disagree": 0}, "on_each_pair's_order": {"agree": 6, "disagree": 0}, "mean_difference": -0.0075, "mean_absolute_difference_as_percent_of_the_mean_size": 2.2, "mean_absolute_difference_in_changes_between_members_as_percent_of_their_mean_size": 6.6}, "LDA against r²SCAN+rVV10": {"on_each_member's_sign": {"agree": 4, "disagree": 0}, "on_each_pair's_order": {"agree": 6, "disagree": 0}, "mean_difference": 0.107, "mean_absolute_difference_as_percent_of_the_mean_size": 8.4, "mean_absolute_difference_in_changes_between_members_as_percent_of_their_mean_size": 11.4}}}, {"quantity": "the wurtzite phase's d33 with its plane clamped, in pm/V", "methods_and_checks": ["DFT, for one domain at 0 K, from structures that the learned potential PET-MAD proposed. Each functional has its own relaxations. This quantity wasn't checked against measurements in GaN."], "members": [{"member": "Ti", "r²SCAN+rVV10": 3.03, "r²SCAN": 2.8, "PBEsol": 3.16, "LDA": 3.23}, {"member": "Zr", "r²SCAN+rVV10": 6.62, "r²SCAN": 6.24, "PBEsol": 7.24, "LDA": 7.27}, {"member": "Hf", "r²SCAN+rVV10": 5.88, "r²SCAN": 5.36, "PBEsol": 6.08, "LDA": 6.33}, {"member": "Si", "r²SCAN+rVV10": 1.88, "r²SCAN": 1.72, "PBEsol": 1.93, "LDA": 1.96}], "agreement": {"margin": 0.05, "all methods": {"on_each_member's_sign": {"agree": 4, "disagree": 0}, "on_each_pair's_order": {"agree": 6, "disagree": 0}}, "r²SCAN against r²SCAN+rVV10": {"on_each_member's_sign": {"agree": 4, "disagree": 0}, "on_each_pair's_order": {"agree": 6, "disagree": 0}, "mean_difference": -0.322, "mean_absolute_difference_as_percent_of_the_mean_size": 7.4, "mean_absolute_difference_in_changes_between_members_as_percent_of_their_mean_size": 7.2}, "PBEsol against r²SCAN+rVV10": {"on_each_member's_sign": {"agree": 4, "disagree": 0}, "on_each_pair's_order": {"agree": 6, "disagree": 0}, "mean_difference": 0.25, "mean_absolute_difference_as_percent_of_the_mean_size": 5.7, "mean_absolute_difference_in_changes_between_members_as_percent_of_their_mean_size": 10.4}, "LDA against r²SCAN+rVV10": {"on_each_member's_sign": {"agree": 4, "disagree": 0}, "on_each_pair's_order": {"agree": 6, "disagree": 0}, "mean_difference": 0.345, "mean_absolute_difference_as_percent_of_the_mean_size": 7.9, "mean_absolute_difference_in_changes_between_members_as_percent_of_their_mean_size": 11.5}}}, {"quantity": "the wurtzite phase's thickness coupling kt², in %", "methods_and_checks": ["DFT, for one domain at 0 K, from structures that the learned potential PET-MAD proposed. Each functional has its own relaxations. This quantity wasn't checked against measurements in GaN."], "members": [{"member": "Ti", "r²SCAN+rVV10": 2.5, "r²SCAN": 2.1, "PBEsol": 2.4, "LDA": 2.7}, {"member": "Zr", "r²SCAN+rVV10": 8.2, "r²SCAN": 7.3, "PBEsol": 8.5, "LDA": 9.2}, {"member": "Hf", "r²SCAN+rVV10": 7.4, "r²SCAN": 6.2, "PBEsol": 7.0, "LDA": 8.2}, {"member": "Si", "r²SCAN+rVV10": 1.4, "r²SCAN": 1.2, "PBEsol": 1.3, "LDA": 1.5}], "agreement": {"margin": 0.15, "all methods": {"on_each_member's_sign": {"agree": 4, "disagree": 0}, "on_each_pair's_order": {"agree": 6, "disagree": 0}}, "r²SCAN against r²SCAN+rVV10": {"on_each_member's_sign": {"agree": 4, "disagree": 0}, "on_each_pair's_order": {"agree": 6, "disagree": 0}, "mean_difference": -0.675, "mean_absolute_difference_as_percent_of_the_mean_size": 13.8, "mean_absolute_difference_in_changes_between_members_as_percent_of_their_mean_size": 13.8}, "PBEsol against r²SCAN+rVV10": {"on_each_member's_sign": {"agree": 4, "disagree": 0}, "on_each_pair's_order": {"agree": 6, "disagree": 0}, "mean_difference": -0.075, "mean_absolute_difference_as_percent_of_the_mean_size": 4.6, "mean_absolute_difference_in_changes_between_members_as_percent_of_their_mean_size": 8.3}, "LDA against r²SCAN+rVV10": {"on_each_member's_sign": {"agree": 4, "disagree": 0}, "on_each_pair's_order": {"agree": 6, "disagree": 0}, "mean_difference": 0.525, "mean_absolute_difference_as_percent_of_the_mean_size": 10.8, "mean_absolute_difference_in_changes_between_members_as_percent_of_their_mean_size": 13.0}}}, {"quantity": "the wurtzite phase's C33, in GPa", "methods_and_checks": ["DFT, for one domain at 0 K, from structures that the learned potential PET-MAD proposed. Each functional has its own relaxations. Against measurements, the stiffness of stress-free cells in r²SCAN+rVV10 had errors of −2 to +5% (5 values) in GaN."], "members": [{"member": "Ti", "r²SCAN+rVV10": 320.0, "r²SCAN": 318.0, "PBEsol": 304.0, "LDA": 324.0}, {"member": "Zr", "r²SCAN+rVV10": 269.0, "r²SCAN": 267.0, "PBEsol": 251.0, "LDA": 269.0}, {"member": "Hf", "r²SCAN+rVV10": 274.0, "r²SCAN": 274.0, "PBEsol": 259.0, "LDA": 274.0}, {"member": "Si", "r²SCAN+rVV10": 395.0, "r²SCAN": 389.0, "PBEsol": 374.0, "LDA": 402.0}], "agreement": {"margin": 1.5, "all methods": {"on_each_member's_sign": {"agree": 4, "disagree": 0}, "on_each_pair's_order": {"agree": 6, "disagree": 0}}, "r²SCAN against r²SCAN+rVV10": {"on_each_member's_sign": {"agree": 4, "disagree": 0}, "on_each_pair's_order": {"agree": 6, "disagree": 0}, "mean_difference": -2.5, "mean_absolute_difference_as_percent_of_the_mean_size": 0.8, "mean_absolute_difference_in_changes_between_members_as_percent_of_their_mean_size": 4.2}, "PBEsol against r²SCAN+rVV10": {"on_each_member's_sign": {"agree": 4, "disagree": 0}, "on_each_pair's_order": {"agree": 6, "disagree": 0}, "mean_difference": -17.5, "mean_absolute_difference_as_percent_of_the_mean_size": 5.6, "mean_absolute_difference_in_changes_between_members_as_percent_of_their_mean_size": 4.7}, "LDA against r²SCAN+rVV10": {"on_each_member's_sign": {"agree": 4, "disagree": 0}, "on_each_pair's_order": {"agree": 6, "disagree": 0}, "mean_difference": 2.75, "mean_absolute_difference_as_percent_of_the_mean_size": 0.9, "mean_absolute_difference_in_changes_between_members_as_percent_of_their_mean_size": 5.9}}}]}